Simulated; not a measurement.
{"formula": "C16H16N6", "space_group": "P2_1/c", "property": "electric field gradients and quadrupole couplings", "method": {"name": "r²SCAN+rVV10", "program": "dft", "known_error": "In our tests on 74 crystals, 83 quadrupole couplings of various elements lay typically 10% from the measured ones, and within 25% four times in five, though small ones can be far off."}, "notes": ["The gradients are for atoms at rest. Vzz is the tensor's principal value of largest size. A coupling is the size of eQVzz/h, for the isotope's tabulated quadrupole moment Q (Stone, IAEA, INDC(NDS)-0833, 2021). A site's number counts its element's sites in the structure's order.", "Our tests had no ²H, and no ¹⁴N in a molecule. Where water or a CH₃, NH₃ or NH₄ group turns, a measured coupling is an average, and can be far smaller."], "caution": "The crystal's structure or ground state is in some doubt; see the notes after the results.", "values": {"sites": {"C1": {"Vzz_1e21_V_per_m2": 3.2, "asymmetry": 0.31}, "C2": {"Vzz_1e21_V_per_m2": 2.12, "asymmetry": 0.08}, "C3": {"Vzz_1e21_V_per_m2": 3.14, "asymmetry": 0.49}, "C4": {"Vzz_1e21_V_per_m2": 3.05, "asymmetry": 0.35}, "C5": {"Vzz_1e21_V_per_m2": 3.15, "asymmetry": 0.48}, "C6": {"Vzz_1e21_V_per_m2": 1.81, "asymmetry": 0.21}, "C7": {"Vzz_1e21_V_per_m2": 2.89, "asymmetry": 0.3}, "C8": {"Vzz_1e21_V_per_m2": 3.04, "asymmetry": 0.33}, "H1": {"Vzz_1e21_V_per_m2": 2.81, "asymmetry": 0.03, "isotope": "2H", "quadrupole_coupling_size_MHz": 0.194, "highest_NQR_line_MHz": 0.147}, "H2": {"Vzz_1e21_V_per_m2": 2.89, "asymmetry": 0.04, "isotope": "2H", "quadrupole_coupling_size_MHz": 0.2, "highest_NQR_line_MHz": 0.152}, "H3": {"Vzz_1e21_V_per_m2": 2.81, "asymmetry": 0.07, "isotope": "2H", "quadrupole_coupling_size_MHz": 0.194, "highest_NQR_line_MHz": 0.149}, "H4": {"Vzz_1e21_V_per_m2": 2.71, "asymmetry": 0.06, "isotope": "2H", "quadrupole_coupling_size_MHz": 0.187, "highest_NQR_line_MHz": 0.143}, "H5": {"Vzz_1e21_V_per_m2": 2.81, "asymmetry": 0.06, "isotope": "2H", "quadrupole_coupling_size_MHz": 0.194, "highest_NQR_line_MHz": 0.148}, "H6": {"Vzz_1e21_V_per_m2": 2.78, "asymmetry": 0.08, "isotope": "2H", "quadrupole_coupling_size_MHz": 0.192, "highest_NQR_line_MHz": 0.148}, "H7": {"Vzz_1e21_V_per_m2": 2.77, "asymmetry": 0.08, "isotope": "2H", "quadrupole_coupling_size_MHz": 0.191, "highest_NQR_line_MHz": 0.147}, "H8": {"Vzz_1e21_V_per_m2": 2.68, "asymmetry": 0.06, "isotope": "2H", "quadrupole_coupling_size_MHz": 0.185, "highest_NQR_line_MHz": 0.142}, "N1": {"Vzz_1e21_V_per_m2": -8.21, "asymmetry": 0.13, "Vzz_axis": "at 56° to its shortest bond (to C)", "isotope": "14N", "quadrupole_coupling_size_MHz": 4.06, "highest_NQR_line_MHz": 3.18}, "N2": {"Vzz_1e21_V_per_m2": -8.3, "asymmetry": 0.12, "Vzz_axis": "at 56° to its shortest bond (to C)", "isotope": "14N", "quadrupole_coupling_size_MHz": 4.1, "highest_NQR_line_MHz": 3.2}, "N3": {"Vzz_1e21_V_per_m2": -10.4, "asymmetry": 0.02, "Vzz_axis": "at 86° to its shortest bond (to C)", "isotope": "14N", "quadrupole_coupling_size_MHz": 5.14, "highest_NQR_line_MHz": 3.88}}}, "structure": {"cell": {"a": 10.312, "b": 4.114, "c": 15.417, "beta": 96.97}, "sites": [["C", "4e", 0.0496, 0.0906, 0.3453], ["C", "4e", 0.0499, 0.6007, 0.0194], ["C", "4e", 0.0529, 0.7026, 0.1068], ["C", "4e", 0.1474, 0.6034, 0.8833], ["C", "4e", 0.1514, 0.7064, 0.9726], ["C", "4e", 0.2393, 0.5116, 0.5931], ["C", "4e", 0.3358, 0.2071, 0.7207], ["C", "4e", 0.4442, 0.2153, 0.5864], ["H", "4e", 0.047, 0.1606, 0.2773], ["H", "4e", 0.2234, 0.6885, 0.846], ["H", "4e", 0.2374, 0.1677, 0.737], ["H", "4e", 0.3832, 0.1104, 0.2659], ["H", "4e", 0.4202, 0.2494, 0.5165], ["H", "4e", 0.3903, -0.02, 0.7301], ["H", "4e", 0.4679, -0.0401, 0.5994], ["H", "4e", 0.4691, 0.6376, 0.3916], ["N", "4e", 0.1479, 0.604, 0.644], ["N", "4e", 0.2466, 0.6011, 0.5096], ["N", "4e", 0.3329, 0.197, 0.1302]], "relaxed_in": "r²SCAN+rVV10", "starting_structure": "a measured one from the Crystallography Open Database"}, "ground_state": {"method": "r²SCAN+rVV10", "program": "dft", "energy_above_hull_meV_per_atom": 168, "magnetic_order": "none"}, "notes_on_the_results": {"notes": ["By Löwdin's projections, N1's p orbital along the axis of Vzz holds 1.60 electrons, and the two across it 1.18 each on average; N2's p orbital along the axis of Vzz holds 1.60 electrons, and the two across it 1.18 each on average; N3's p orbital along the axis of Vzz holds 1.63 electrons, and the two across it 1.16 each on average. These counts move charge from anions to cations, so they compare only between sites with like neighbours, and to about 0.03 electron. In our tests such counts followed large changes of a gradient, but not always those of about 10%.", "The remaining notes are on the crystal's structure and ground state.", "In our tests on crystals of molecules, so narrow a gap in r²SCAN+rVV10 was typically 25 to 40% narrower than HSE06's, which may itself be too narrow."]}, "run_times": {"this_property": ["r²SCAN+rVV10 single point with electric field gradients (76 atoms, 60 k-points): 16 s on 16 vCPUs (AMD EPYC).", "r²SCAN+rVV10 single point (76 atoms, 60 k-points): 28 s on 16 vCPUs (AMD EPYC).", "Together these used 12 vCPU-minutes."]}}